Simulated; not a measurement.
{"formula": "CoGa", "space_group": "P2_1", "property": "relaxed structure and formation energy", "method": {"name": "r²SCAN", "program": "dft", "known_error": "On magnetic metals in our tests, it missed measured formation enthalpies by 0.08 eV per atom and volumes by 2% on average. Its competing phases and elements may have used any of our builds. Put on one zero, their energies agreed within 0.13 meV per atom in nine of ten, but about one magnetic run in fifty ended in another state."}, "notes": ["A learned potential took the relaxation's first steps, and DFT finished it. No distortion of lower symmetry was looked for, except any that an order of spins or orbitals brings, so the crystal may be unstable against one.", "The hull is built from a list of measured and predicted phases of these elements, in the same method. Most of those were relaxed by a learned potential and then loosely by DFT, which in a few left the potential's cell as it was.", "In our tests the cohesive energies of 22 transition metals missed by 0.4 eV per atom on average, and a compound carries its elements' errors in proportion.", "The states at the Fermi level are averaged over about 0.1 eV.", "A label such as Co1 counts that element's sites, in the structure's order.", "The formation energy is relative to ferromagnetic fcc Co (lower in r²SCAN than its usual form) and α-Ga.", "r²SCAN puts the magnetic metals Cr, Fe and Co too low in energy beside many of their compounds, so one that has been made can seem unstable, most of all where that element is among its competing phases. In our tests, the formation energies of CoSb, Co₂P, Zr₂Co, HfCo₂, FeGe, FeSi and Cr₃Si lay about 0.1 to 0.2 eV per atom above measured ones, but those of Pt's alloys with Cr or Fe (CrPt₃, FePt, FePt₃ and Fe₃Pt) lay about as far below.", "r²SCAN can give a metal moments that are too large, or that the real one lacks, and can choose the wrong order."], "caution": "Some of these results are doubtful; see the notes after them.", "values": {"formation_energy_eV_per_atom": -0.104, "energy_above_hull_meV_per_atom": 84, "cohesive_energy_eV_per_atom": 3.89, "band_gap_eV": 0.0, "states_at_fermi_level_per_eV_per_atom": 0.55, "unenhanced_sommerfeld_coefficient_mJ_per_K2_per_mol_of_atoms": 1.3, "density_g_per_cm3": 8.65, "volume_Å3_per_atom": 12.34, "magnetic_order": "antiferromagnetic", "kind_of_order_is_decided_in_this_method": false, "net_moment_μB_per_formula_unit": 0.0, "dimensions_of_bonding": 3, "is_polar": true, "nearest_neighbours_Å": {"Co–Ga": 2.36}, "neighbours": {"Co1": "7 Ga at 2.40 to 2.62 Å and 6 Co at 2.71 to 2.97 Å", "Co2": "7 Ga at 2.36 to 2.56 Å and 6 Co at 2.77 to 2.97 Å", "Ga1": "7 Co at 2.36 to 2.62 Å and 6 Ga at 2.80 to 2.98 Å", "Ga2": "7 Co at 2.40 to 2.56 Å and 6 Ga at 2.80 to 2.98 Å"}, "lowest_mixture_of_other_formulas": [{"formula": "Co9Ga10", "space_group": "P2/m", "share_of_atoms": 0.826, "formation_energy_eV_per_atom": -0.183, "structure_is_from": "our own calculations"}, {"formula": "Co5Ga3", "space_group": "Cmmm", "share_of_atoms": 0.174, "formation_energy_eV_per_atom": -0.137, "structure_is_by_analogy": true}], "energy_above_that_mixture_meV_per_atom": 71}, "measured": ["Measured on CoGa (B2, Pm-3m): formation enthalpy -0.37 eV/atom.", "Measured on CoGa (B2, Pm-3m): formation enthalpy -71 kJ/mol.", "Measured on GaCo (Pm-3m): volume 11.92 Å³/atom (diffraction).", "Measured on GaCo (Pm-3m): volume 11.98 Å³/atom (diffraction)."], "structure": {"cell": {"a": 4.64, "b": 4.567, "c": 4.661, "beta": 90.84}, "sites": [["Co", "2a", 0.094, 0, 0.3757], ["Co", "2a", 0.3859, 0.2157, 0.8532], ["Ga", "2a", 0.101, 0.521, 0.1427], ["Ga", "2a", 0.4199, 0.7049, 0.6583]], "relaxed_in": "r²SCAN", "before_relaxation": {"source": "a calculated one from the Alexandria database", "space_group": "P2_13", "cell": {"a": 4.64}, "sites": [["Co", "4a", 0.3577, 0.3577, 0.3577], ["Ga", "4a", 0.6566, 0.6566, 0.6566]]}}, "notes_on_the_results": {"notes": ["The crystal's relaxation began in space group P2_13 with 8 atoms in the primitive cell, and didn't keep that symmetry.", "The crystal lies 84 meV per atom above another structure of this formula, a measured one (COD 1540151) in space group Pm-3m. That structure has a formation energy of −0.189 eV per atom and 11.6 Å³ per atom, and is listed with 2 atoms in its primitive cell. On its own mesh of k-points, that structure's gap is zero in r²SCAN.", "The magnetic order is undecided, since the lowest states are too close to rank with confidence.", "Against the structure on which the magnetic orders were first compared, the lowest one's relaxation strains the crystal by up to 1.6% and shifts atoms by up to 0.10 Å."]}, "run_times": {"relaxation_and_ground_state": ["The learned potential PET-OMat, first guess at the structure, which DFT may not use (8 atoms): 11 s on 4 vCPUs (AMD EPYC).", "r²SCAN single point, 4 runs (8 atoms): from 8 s (432 k-points, light settings) to 22 s (1,024 k-points, spin-polarised) on 4 vCPUs (AMD EPYC), summing to 51 s.", "r²SCAN single point, 9 runs (spin-polarised): from 15 s (8 atoms, 432 k-points, light settings) to 49 s (16 atoms, 512 k-points) on 16 vCPUs (AMD EPYC), summing to 3.5 min.", "r²SCAN relaxation, 3 runs (spin-polarised): from 16 s (8 atoms, 432 k-points, 4 steps) to 54 s (16 atoms, 6×6×6 k-mesh, 6 steps) on 16 vCPUs (AMD EPYC), summing to 1.9 min.", "r²SCAN single point with band energies (16 atoms, 512 k-points, bands at 311 k-points, spin-polarised): 2.3 min on 16 vCPUs (AMD EPYC).", "Together these used 2.1 vCPU-hours."]}}